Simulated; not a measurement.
{"formula": "Ca2Cr(PO4)2·2H2O", "space_group": "P-1", "property": "band gap", "method": {"name": "HSE06, without phonons or spin–orbit coupling", "program": "dft", "known_error": "In our tests on 44 magnetic insulators of 3d metals, HSE06 missed the measured gap, mostly an edge of absorption, by 0.7 eV on average, and was usually too wide."}, "notes": ["The least direct gap is taken within one spin.", "Excitations within a partly filled d shell can absorb light far below this gap.", "Coordinates of k are in the reciprocal axes of the conventional cell.", "The remaining notes are on the crystal's structure and ground state.", "r²SCAN+U can choose the wrong magnetic order, or give one to a crystal that really has none."], "caution": "The crystal's structure or ground state is in some doubt; see the notes after the results.", "structure": {"cell": {"a": 5.593, "b": 5.831, "c": 6.588, "alpha": 87.63, "beta": 74.4, "gamma": 69.23}, "sites": [["Ca", "2i", 0.327, 0.4016, 0.7656], ["Cr", "1a", 0, 0, 0], ["H", "2i", 0.0844, 0.7223, 0.3289], ["H", "2i", 0.1937, 0.0676, 0.5718], ["P", "2i", 0.3591, 0.2522, 0.2355], ["O", "2i", 0.0675, 0.1528, 0.7094], ["O", "2i", 0.1365, 0.3301, 0.1228], ["O", "2i", 0.3093, 0.4568, 0.4021], ["O", "2i", 0.3833, 0.0059, 0.3323], ["O", "2i", 0.3778, 0.7579, 0.9307]], "relaxed_in": "r²SCAN+U (U = 1 eV on Cr)", "starting_structure": "a calculated one from the Open Quantum Materials Database"}, "values": {"band_gap_eV": 4.37, "gap_type": "indirect", "valence_top_at": "zone-boundary point k = (0, 0.5, 0)", "conduction_bottom_at": "Γ", "least_direct_gap_eV": 4.43, "least_direct_gap_at": "Γ", "sizes_of_the_largest_moments_within_atomic_spheres_μB": {"Cr": 3.14}}, "ground_state": {"method": "r²SCAN+U", "program": "dft", "energy_above_hull_meV_per_atom": 24, "band_gap_eV": 2.44, "magnetic_order": "ferromagnetic", "kind_of_order_is_decided_in_this_method": false}, "notes_on_the_results": {"notes": ["Both edges belong to the majority spin.", "The remaining notes are on the crystal's structure and ground state.", "The magnetic order is undecided, since the lowest states are too close to rank with confidence."]}, "run_times": {"this_property": ["HSE06 single point with band energies (19 atoms, 40 k-points, bands at 5 k-points, spin-polarised): 19 s on 16 vCPUs (AMD EPYC)."]}}